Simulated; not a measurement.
{"formula": "Sr2PtAlO6", "space_group": "R-3m", "property": "electric field gradients and quadrupole couplings", "method": {"name": "r²SCAN", "program": "dft", "known_error": "In our tests on 74 crystals, none a known magnet or with a U, 83 quadrupole couplings lay typically 10% from the measured ones, but small ones can be far off, and in four salts with nearly degenerate d orbitals Fe's Mössbauer splittings were mostly 1.6 to 3 times too large."}, "notes": ["The gradients are for atoms at rest. Vzz is the tensor's principal value of largest size. A coupling is the size of eQVzz/h, for the isotope's tabulated quadrupole moment Q (Stone, IAEA, INDC(NDS)-0833, 2021). A site's number counts its element's sites in the structure's order.", "Spin–orbit coupling is left out, which can move the gradients at and beside Pt. In our tests it moved some heavy elements' by next to nothing, and Bi's in Bi₂Se₃ by over half.", "The gradients are those of the magnetic state, whose order, uneven filling of the orbitals or slight distortion can give a site a gradient or an asymmetry that the structure's symmetry forbids. Where it makes a site's atoms differ, the largest is given. An NQR line leaves out the hyperfine field of that order, which would split it.", "The remaining notes are on the crystal's structure and ground state.", "Without a U, r²SCAN can turn an insulating oxide or halide with moments into a metal.", "r²SCAN can give a metal moments that are too large, or that the real one lacks, and can choose the wrong order."], "caution": "The crystal's structure or ground state is in some doubt; see the notes after the results.", "values": {"sites": {"Sr1": {"Vzz_1e21_V_per_m2": 4.37, "asymmetry": 0.0, "isotope": "87Sr", "quadrupole_coupling_size_MHz": 32.3, "highest_NQR_line_MHz": 5.38}, "Sr2": {"Vzz_1e21_V_per_m2": 0.48, "asymmetry": 0.0, "isotope": "87Sr", "quadrupole_coupling_size_MHz": 3.53, "highest_NQR_line_MHz": 0.588}, "Pt": {"Vzz_1e21_V_per_m2": null}, "Al1": {"Vzz_1e21_V_per_m2": 0.34, "asymmetry": 0.0, "Vzz_axis": "along c", "isotope": "27Al", "quadrupole_coupling_size_MHz": 1.22, "highest_NQR_line_MHz": 0.366}, "Al2": {"Vzz_1e21_V_per_m2": -0.2, "asymmetry": 0.0, "Vzz_axis": "along c", "isotope": "27Al", "quadrupole_coupling_size_MHz": 0.716, "highest_NQR_line_MHz": 0.215}, "O1": {"Vzz_1e21_V_per_m2": 12.7, "asymmetry": 0.25, "isotope": "17O", "quadrupole_coupling_size_MHz": 7.87, "highest_NQR_line_MHz": 2.33}, "O2": {"Vzz_1e21_V_per_m2": 10.3, "asymmetry": 0.02, "isotope": "17O", "quadrupole_coupling_size_MHz": 6.4, "highest_NQR_line_MHz": 1.92}}}, "structure": {"cell": {"a": 5.517, "c": 27.826}, "sites": [["Sr", "6c", 0, 0, 0.1271], ["Sr", "6c", 0, 0, 0.2854], ["Pt", "6c", 0, 0, 0.4097], ["Al", "3a", 0, 0, 0], ["Al", "3b", 0, 0, 0.5], ["O", "18h", 0.1559, 0.8441, 0.4571], ["O", "18h", 0.1606, 0.8394, 0.0385]], "relaxed_in": "r²SCAN", "starting_structure": "a calculated one from the Alexandria database"}, "ground_state": {"method": "r²SCAN", "program": "dft", "energy_above_hull_meV_per_atom": 41, "magnetic_order": "ferromagnetic", "kind_of_order_is_decided_in_this_method": false}, "notes_on_the_results": {"notes": ["In 10²¹ V/m², Vzz comes out as +0.53 (asymmetry 0.00) at Pt. That isn't given as a value, since it's what is left of large parts that cancel, on which our codes have disagreed.", "By Löwdin's projections, Al1's p orbital along the axis of Vzz holds 0.44 electrons, and the two across it 0.45 each on average; Al2's p orbital along the axis of Vzz holds 0.48 electrons, and the two across it 0.46 each on average. These counts move charge from anions to cations, so they compare only between sites with like neighbours, and to about 0.03 electron. In our tests an imbalance of under 0.2 electron followed the gradient poorly.", "At Sr1, Sr2, O1 and O2, a coarser mesh of k-points may change the gradient by up to a quarter, or by 0.04 × 10²¹ V/m² where it is small.", "The remaining notes are on the crystal's structure and ground state.", "The magnetic order is undecided, since the lowest states are too close to rank with confidence.", "The Pt ions lie on a symmetry axis and, by a rough count from the net moment, may have their d level partly filled. Uniform strains that split it led to no clearly lower state, but no run started from a Jahn–Teller distortion that alternates from ion to ion. So r²SCAN could have missed a gap that needs such a distortion, or an order of the orbitals or charges.", "The moments vanish in a run with spin–orbit coupling, so the magnetic order that is given may exist only without it."]}, "run_times": {"this_property": ["r²SCAN single point with electric field gradients, 2 runs (20 atoms, spin-polarised): 26 s (392 k-points) and 53 s (864 k-points) on 16 vCPUs (Intel Xeon).", "r²SCAN single point (20 atoms, 392 k-points, spin-polarised): 33 s on 16 vCPUs (Intel Xeon).", "Together these used 30 vCPU-minutes."]}}